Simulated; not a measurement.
{"formula": "La3MgZn2", "space_group": "P4/mmm", "property": "magnetic ground state among collinear orders", "method": {"name": "r²SCAN", "program": "dft", "known_error": "On metals with no moment on V to Ni or in an f shell in our tests, it told rightly whether a magnet has a net moment or is an antiferromagnet in 4 of 7, gave moments to 7 of 18 that have no magnetic order, and made weak magnets' moments several times too large. Its competing phases and elements may have used any of our builds. Put on one zero, their energies agreed within 0.13 meV per atom in nine of ten, but about one magnetic run in fifty ended in another state."}, "structure": {"cell": {"a": 3.805, "c": 11.623}, "sites": [["La", "1a", 0, 0, 0], ["La", "2g", 0, 0, 0.3106], ["Mg", "1d", 0.5, 0.5, 0.5], ["Zn", "2h", 0.5, 0.5, 0.1612]], "relaxed_in": "r²SCAN", "starting_structure": "a calculated one from the Alexandria database"}, "values": {"magnetic_order": "none", "kind_of_order_is_decided_in_this_method": true, "net_moment_μB_per_formula_unit": 0.0}, "ground_state": {"method": "r²SCAN", "program": "dft", "energy_above_hull_meV_per_atom": 1}, "notes_on_the_results": {"notes": ["No lower state came from starting with parallel or opposed spins."]}}